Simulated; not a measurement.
{"formula": "TaRh2Ir", "space_group": "P4/mmm", "property": "Bader charges", "method": {"name": "r²SCAN, with Bader's analysis of the density", "program": "our DFT code", "known_error": "In our tests on over 100 crystals, our DFT code's and VASP's mean charges of an element differed by 0.01 e in the median, and by about 0.3 e at most, in perchlorates, where our DFT code's match a calculation with all the electrons."}, "notes": ["A Bader charge is not an oxidation state: in a salt it's usually smaller, and in an alloy it also counts how the atoms share the space.", "Our own script averages the atoms' charges, and gives any maximum of the density on a bond between two like atoms of a non-metal or metalloid to those atoms.", "Electrons between the atoms, as in an electride, count as an atom's unless the density has a maximum there.", "The values leave out spin–orbit coupling."], "values": {"mean_charges_e": {"Ta": 1.67, "Rh": -0.43, "Ir": -0.81}, "mean_basin_volumes_Å3": {"Ta": 11.8, "Rh": 14.7, "Ir": 17.0}}, "structure": {"cell": {"a": 3.864, "c": 3.899}, "sites": [["Ta", "1a", 0, 0, 0], ["Rh", "2e", 0, 0.5, 0.5], ["Ir", "1c", 0.5, 0.5, 0]], "relaxed_in": "r²SCAN", "starting_structure": "a calculated one from the Alexandria database"}, "ground_state": {"method": "r²SCAN", "program": "our DFT code", "energy_above_hull_meV_per_atom": 0, "magnetic_order": "none"}, "run_times": {"this_property": ["Our DFT code, r²SCAN single point with Bader charges (4 atoms, 3,456 k-points): 20 s on 4 vCPUs (AMD EPYC)."]}}